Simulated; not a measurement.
{"formula": "Rb2TiSe2S", "space_group": "P-1", "property": "refractive index and optical absorption", "method": {"name": "r²SCAN+rVV10 by independent particles, moved to HSE06's gap, without excitons, local fields, phonons or spin–orbit coupling", "program": "dft", "known_error": "In our tests on 54 crystals with direct gaps over 1.2 eV, it missed the refractive index measured below the gap by 3% on average, while Abbe numbers were about a quarter too high, and absorption near the edge was often only half the measured."}, "notes": ["The onsets share the error of HSE06's gap. In our tests on 150 semiconductors to which it gave 1 to 4 eV, HSE06 missed the measured gap by 0.3 eV on average, and was up to about 1 eV too narrow in ionic ones.", "Coordinates of k are in the reciprocal axes of the conventional cell.", "The remaining notes are on the crystal's structure and ground state.", "The gap in r²SCAN+rVV10 is typically 20 to 30% too narrow, by our tests."], "values": {"refractive_index_at_long_wavelengths": 2.09, "electronic_permittivity": 4.37, "refractive_index_at_589_nm": 2.28, "refractive_index_at_589_nm_by_polarisation": {"at 9° from a": 2.06, "at 34° from b": 2.35, "at 30° from c": 2.41}, "birefringence_at_long_wavelengths": 0.267, "birefringence_at_589_nm": 0.348, "abbe_number": null, "onset_of_direct_absorption_at_1_per_μm_eV": 2.3, "onset_above_band_gap_eV": 0.1, "onset_of_direct_absorption_at_10_per_μm_eV": 3.12, "direct_absorption_at_589_nm_per_μm": 0, "efficiency_of_an_ideal_solar_cell_0.5_μm_thick_by_direct_absorption_percent": 14.8}, "structure": {"cell": {"a": 7.03, "b": 7.605, "c": 8.736, "alpha": 73.78, "beta": 70.19, "gamma": 66.96}, "sites": [["Rb", "2i", 0.0848, 0.1913, 0.1473], ["Rb", "2i", 0.3477, 0.5508, 0.3118], ["Ti", "2i", 0.3727, 0.0542, 0.677], ["Se", "2i", 0.1625, 0.3682, 0.7272], ["Se", "2i", 0.3832, 0.8237, 0.9166], ["S", "2i", 0.2882, 0.9499, 0.4888]], "relaxed_in": "r²SCAN+rVV10", "starting_structure": "a calculated one from the Open Quantum Materials Database"}, "ground_state": {"method": "r²SCAN+rVV10", "program": "dft", "energy_above_hull_meV_per_atom": 22, "magnetic_order": "none"}, "notes_on_the_results": {"notes": ["Every transition is moved up by 0.73 eV, which makes the least direct gap 2.22 eV, as in HSE06. That is also its band gap, to within 0.02 eV.", "The transition across r²SCAN+rVV10's least direct gap, at a point near k = (0.03, 0.32, 0.28), is forbidden or nearly so: its Kane energy 2|p|²/m is under 0.01 eV. The first transition at that point whose mean Kane energy is 1 eV or more lies 1.96 eV higher.", "Some polarisation reaches 1 per μm at 2.25 eV, and at 2.36 eV all of them do, a spread of 0.11 eV. The first polarisation lies at 13° from c and the last at 44° from b, 76° apart.", "Up to 9 eV, the mean ε₂, smoothed by 0.1 eV, has 6 peaks, of which the lowest in energy and the most prominent are 0.54 at 2.6 eV, 7.3 at 4.1 eV, 4.8 at 5.2 eV and 4.0 at 6.9 eV.", "The mean index rises by 0.1577 from 656 to 486 nm, for an Abbe number of 8.1, which doesn't count, since the crystal absorbs at or near those wavelengths.", "Sunlight (AM1.5G) offers 10.7 mA/cm² above the band gap of 2.20 eV, of which a film 500 nm thick on a mirror, with no reflection at its front, absorbs 8.5. With only the radiative loss of a perfect absorber with that gap, a film's efficiency would be 14.8%."]}, "run_times": {"this_property": ["HSE06 single point with band energies (12 atoms, 48 k-points, bands at 6 k-points): 28 s on 32 vCPUs (Intel Xeon).", "r²SCAN+rVV10 single point with independent-particle optics (12 atoms, 48 k-points, 147 bands, k·p interpolation between the k-points): 26 s on 16 vCPUs (Intel Xeon).", "r²SCAN+rVV10 single point with independent-particle optics (12 atoms, 48 k-points, 1 k-point for the optics, 31 empty bands): 22 s on 16 vCPUs (Intel Xeon).", "Together these used 28 vCPU-minutes."]}}